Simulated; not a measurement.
{"formula": "Sr2In2O5", "space_group": "C2/m", "property": "point defect", "of": {"defect": "Sr on In's site"}, "method": {"name": "r²SCAN supercell at one k-point, searched from several starting structures in PBEsol, relaxed in VASP, given its energies by single points in our DFT code, corrected for its size, and set against HSE06's band edges", "program": "VASP 6.6.1 for the supercells' structures, with our DFT code for their energies, our DFT code for the band edges and the permittivity, and pydefect 0.10.1 for the correction", "known_error": "This sort of defect wasn't checked systematically, but donors' levels deeper than 0.1 eV were 0.4 eV from measured ones on average, and anion vacancies' 0.6 eV, and localised holes were up to 0.8 eV too deep; formation energies were 0.5 eV off for Schottky and Frenkel pairs, nearly all in halides, and a like calculation of neutral oxygen vacancies was 0.8 eV off. All those tests but the oxygen vacancies' had VASP's energies for the supercells, and not our DFT code's. The cells weren't relaxed again in our DFT code, which would usually change the energies only slightly. A capture's relaxation and emission peak are more sensitive to that."}, "notes": ["Charges from +1 to −1 were calculated, in a supercell of 72 atoms whose images lie 10.6 Å apart. There, at one mean-value k-point, away from Γ, VASP relaxed nine defect structures with PBEsol, and then, with r²SCAN, the best at each charge that the defect held. A relaxation stops, often at its first step in the second functional, once it is predicted to gain under 4 meV more in the first or 8 meV in the second, and that gain is counted. One that runs out of steps may have up to 50 meV left. The size correction (after Kumagai and Oba) uses a static permittivity of 10.8 to 18.6 by axis.", "The remaining notes are on the crystal's structure and ground state.", "The gap of an oxide of Zn, Cd, In or tetravalent Sn in r²SCAN is often half the real one."], "caution": "Some of these results are doubtful; see the notes after them.", "values": {"host_band_gap_eV": 3.03, "stable_charges": [0, -1], "further_charges_may_be_stable": true, "transition_levels": [{"charges": "0/-1", "above_valence_band_eV": 1.27, "below_conduction_band_eV": 1.76, "kind": "hole localised at the defect"}], "formation_energy_with_fermi_level_at_valence_band_top_eV": {"0": 0.96, "-1": 2.23}, "formation_energy_with_fermi_level_in_mid_gap_eV": 0.71, "growth_for_these_energies": {"favours_the_defect": "most", "chemical_potentials_from_elements_at_0_K_eV": {"Sr": -4.85, "In": -3.22}, "in_equilibrium_with": ["the phases into which the crystal would decompose, in its place", "O₂ gas at 1000 K and 1 bar", "solid SrO from the Materials Project", "solid SrIn₂O₄ from the Materials Project"]}, "opposite_growth": {"chemical_potentials_from_elements_at_0_K_eV": {"Sr": -2.7, "In": 0.0}, "in_equilibrium_with": ["the phases into which the crystal would decompose, in its place", "elemental In", "solid SrO from the Materials Project", "solid SrIn₂O₄ from the Materials Project"], "adds_to_formation_energy_eV": 1.07}, "unpaired_electrons": {"0": 1, "-1": 0}, "capture_of_a_carrier": {"charge_before": 0, "captures": "electron", "zero_phonon_line_eV": 1.76, "relaxation_energy_eV": 1.09, "mean_phonon_energy_meV": 50, "huang_rhys_factor": 21.9, "classical_barrier_to_nonradiative_capture_eV": 0.1, "emission_peak_if_radiative_eV": 0.67, "emission_width_at_300_K_eV": 0.64}}, "structure": {"cell": {"a": 11.621, "b": 4.124, "c": 6.694, "beta": 123.84}, "sites": [["Sr", "4i", 0.3756, 0, 0.7252], ["In", "4i", 0.1117, 0, 0.8079], ["O", "2a", 0, 0, 0], ["O", "4i", 0.122, 0, 0.4998], ["O", "4i", 0.3497, 0, 0.0836]], "relaxed_in": "r²SCAN", "starting_structure": "a calculated one from the Alexandria database"}, "ground_state": {"method": "r²SCAN", "program": "our DFT code", "energy_above_hull_meV_per_atom": 87, "magnetic_order": "none"}, "notes_on_the_results": {"notes": ["Aligned by the mean electrostatic potential, HSE06's valence-band top lies 0.64 eV below r²SCAN's, and its conduction-band bottom 0.17 eV above r²SCAN's, whose gap is 2.22 eV with the supercell's settings. Unless it is said below, a deep level stays put while those edges move, so its depth changes by that edge's shift.", "The formation energies and levels are from single points in our DFT code with r²SCAN, at the same k-point, on the structures that VASP relaxed: the perfect cell's and the defect's at charges of +1 and −1, and also as the trapped hole distorts it. The elements' energies are our DFT code's too, as the chemical potentials are. The structures, the spins, the orbitals that decide which states count and the relaxation that follows a capture are VASP's. So are r²SCAN's own gap and band edges above, and the energy by which the perfect crystal traps a carrier, which therefore compares only roughly with the energies here.", "At the level (0/−1) the hole is localised on a pair of O that were 2.72 Å apart. Its energy is taken from the orbital that it empties, in the distorted cell with that orbital filled, since r²SCAN would spread it out, and moves with the valence-band top from r²SCAN to HSE06. It isn't known whether the defect can turn positive, since no starting structure put a second hole into the first one's distortion.", "At a charge of −1, it has 6 O at 2.35 to 2.50 Å, where In had 6 O at 2.13 to 2.32 Å. At a charge of 0 the defect has the localised hole. It is shared by two O, which close from 2.72 to 2.42 Å and hold 54% and 32% of its orbital.", "These energies put the crystal 87 meV per atom above its competing phases of other formulas, so it is taken as level with them, which narrows the chemical potentials' range or fixes them.", "At a charge of 0 the defect can capture an electron from the conduction-band bottom, which frees 1.76 eV. The atoms then move, by 2.8 amu^½ Å in mass-weighted distance, and give 1.09 eV to phonons, so the emission peaks at 0.67 eV. Of that relaxation, 0.32 eV is the correction for the cell's size, mostly for the ions' polarisation beyond it. The motion and its forces are only those within the cell. By the forces that set off that motion, the phonons' mean energy is 50 meV, and so the Huang–Rhys factor is 22. That makes the band 0.55 eV wide at half its height in the cold, and 0.64 eV at 300 K. The two states' parabolas cross 0.10 eV up, which is the classical barrier to capture without light. Any error in HSE06's gap passes into these energies. Stiff modes rule the phonons' mean energy, so the Huang–Rhys factor is a lower bound. In our tests in GaN, this method's emission peaks were 0.15 to 0.9 eV too low.", "By this method a hole also traps itself in the perfect crystal, by 0.55 eV, so no more than the rest of its depth binds it to the defect.", "With the Fermi level at the valence-band top, the formation energy is 1.97 eV at a charge of +1. By these runs that charge is never stable, and in a larger cell the defect may not keep it.", "O₂ is taken as no richer than at 1000 K and 1 bar, and all else is at 0 K. With the Fermi level less than 0.80 eV below the conduction-band bottom its energy is below zero, so it would form until it had pushed the Fermi level back. No growth is in equilibrium with so unstable a crystal. Its own atoms' chemical potentials are on average 0.09 eV higher than those that are used, and one element's may be many times that, which would shift the formation energies, but not the levels.", "Only the nearest neighbours are listed, so longer bonds may be left out. HSE06 often makes so wide a gap too narrow, by a few tenths of an eV or, in the widest, by over 2 eV, so levels may lie further from one edge or both than is given, and one just inside the true gap may be missed. The edges' error also passes into the formation energies of charged states, and of those with a shallow or localised carrier.", "The remaining notes are on the crystal's structure and ground state.", "Another structure of this formula, a measured one (COD 2002271) in space group Ima2, lies 41 meV per atom below the crystal."]}, "run_times": {"this_property": ["Our DFT code, r²SCAN single point (9 atoms, 72 k-points): 4 s on 4 vCPUs (AMD EPYC).", "Our DFT code, HSE06 single point with band energies (9 atoms, 72 k-points, bands at 3 k-points): 80 s on 16 vCPUs (Intel Xeon).", "Our DFT code, r²SCAN single point with band energies (9 atoms, 135 k-points, bands at 4 k-points): 4 s on 4 vCPUs (AMD EPYC).", "Our DFT code, r²SCAN DFPT Γ-point phonons, permittivity and Born charges with their ground state (9 atoms, 120 k-points, further k-points of its own for the field's response): 32 s on 16 vCPUs (AMD EPYC).", "pydefect, finite-size charge corrections, 16 runs: 2 to 4 s each on 4 vCPUs (AMD EPYC), summing to 35 s.", "Our DFT code, r²SCAN single point, 4 runs (72 atoms, 1 k-point): from 18 s (charged cell) to 29 s on 4 vCPUs (Intel Xeon), summing to 96 s.", "Our DFT code, r²SCAN single point with band energies (9 atoms, 135 k-points, bands at 18 k-points): 9 s on 4 vCPUs (Intel Xeon).", "Its runs, timed or not, include those on the perfect crystal, and any on an element, but not those behind its hull of competing phases."]}}